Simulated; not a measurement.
{"formula": "MgSn(BO3)2", "space_group": "R-3", "property": "point defect", "of": {"defect": "Mg vacancy"}, "method": {"name": "r²SCAN supercell at one k-point, searched from several starting structures in PBEsol, corrected for its size, and set against HSE06's band edges", "program": "VASP 6.6.1, with our DFT code for the band edges and the permittivity, and pydefect 0.10.1 for the correction", "known_error": "This sort of defect wasn't checked systematically, but donors' levels deeper than 0.1 eV were 0.4 eV from measured ones on average, and anion vacancies' 0.6 eV, and localised holes were up to 0.8 eV too deep; formation energies were 0.5 eV off for Schottky and Frenkel pairs, nearly all in halides, and a like calculation of neutral oxygen vacancies was 0.8 eV off."}, "notes": ["Charges from +2 to −2 were calculated, in a supercell of 110 atoms whose images lie 10.3 Å apart. There, at one mean-value k-point, away from Γ, VASP relaxed 30 defect structures with PBEsol, and then, with r²SCAN, the best at each charge that the defect held. A relaxation stops, often at its first step in the second functional, once it is predicted to gain under 4 meV more in the first or 8 meV in the second, and that gain is counted. One that runs out of steps may have up to 50 meV left. The size correction (after Kumagai and Oba) uses a static permittivity of 7.4 to 8.4 by axis.", "The remaining notes are on the crystal's structure and ground state.", "The gap in r²SCAN is typically 20 to 30% too narrow, by our tests."], "caution": "Some of these results are doubtful; see the notes after them.", "structure": {"cell": {"a": 4.715, "c": 14.937}, "sites": [["Mg", "3a", 0, 0, 0], ["Sn", "3b", 0, 0, 0.5], ["B", "6c", 0, 0, 0.248], ["O", "18f", 0.0024, 0.2932, 0.2485]], "relaxed_in": "r²SCAN", "starting_structure": "a calculated one from the Materials Project"}, "values": {"host_band_gap_eV": 5.84, "stable_charges": [0, -1, -2], "further_charges_may_be_stable": true, "transition_levels": [{"charges": "0/-1", "above_valence_band_eV": null, "below_conduction_band_eV": null}, {"charges": "-1/-2", "above_valence_band_eV": 2.25, "below_conduction_band_eV": 3.59, "kind": "hole localised at the defect"}], "formation_energy_with_fermi_level_at_valence_band_top_eV": {"0": null, "-1": 6.56, "-2": 8.81}, "formation_energy_with_fermi_level_in_mid_gap_eV": 2.97, "growth_for_these_energies": {"favours_the_defect": "most", "chemical_potentials_from_elements_at_0_K_eV": {"Mg": -5.67}, "in_equilibrium_with": ["O₂ gas at 1000 K and 1 bar", "solid SnO₂ from the Materials Project", "solid MgB₄O₇ from the Materials Project"]}, "opposite_growth": {"chemical_potentials_from_elements_at_0_K_eV": {"Mg": -3.3}, "in_equilibrium_with": ["elemental Sn", "solid SnO₂ from the Materials Project", "solid Mg₂B₂O₅ from the Materials Project"], "adds_to_formation_energy_eV": 2.36}, "unpaired_electrons": {"-1": 1, "-2": 0}, "capture_of_a_carrier": {"charge_before": -1, "captures": "electron", "zero_phonon_line_eV": 3.59, "relaxation_energy_eV": 1.29, "mean_phonon_energy_meV": 93, "huang_rhys_factor": 13.8, "classical_barrier_to_nonradiative_capture_eV": 1.03, "emission_peak_if_radiative_eV": 2.31, "emission_width_at_300_K_eV": 0.84}}, "ground_state": {"method": "r²SCAN", "program": "our DFT code", "energy_above_hull_meV_per_atom": 0, "magnetic_order": "none"}, "notes_on_the_results": {"notes": ["Aligned by the mean electrostatic potential, HSE06's valence-band top lies 0.89 eV below r²SCAN's, and its conduction-band bottom 0.25 eV above r²SCAN's, whose gap is 4.70 eV with the supercell's settings. These values leave out spin–orbit coupling, which hardly changes the ground state's gap. Unless it is said below, a deep level stays put while those edges move, so its depth changes by that edge's shift.", "The level (0/−1) isn't given: a further hole may well be held like the one before it, but this method can't show how deeply. At the level (−1/−2) the hole is localised on a single O (one with 1 B and 1 Sn neighbours). Its energy is taken from the orbital that it empties, in the distorted cell with that orbital filled, since r²SCAN would spread it out, and moves with the valence-band top from r²SCAN to HSE06. It isn't known whether the defect can turn positive.", "At a charge of −2, its 6 nearest O (at first 2.11 Å away) move about 0.1 Å outwards. At a charge of −1 the defect has the localised hole. 72% of its orbital is on one O, with 14% on another O nearby. The first O's bond to B, of 1.34 Å, lengthens by 0.05 Å, and its bond to Sn, of 1.99 Å, lengthens by 0.15 Å. The O moves 0.19 Å relative to those neighbours.", "At a charge of −1 the defect can capture an electron from the conduction-band bottom, which frees 3.59 eV. The atoms then move, by 2.2 amu^½ Å in mass-weighted distance, and give 1.29 eV to phonons, so the emission peaks at 2.31 eV. Of that relaxation, 0.34 eV is the correction for the cell's size, mostly for the ions' polarisation beyond it. The motion and its forces are only those within the cell. By the forces that set off that motion, the phonons' mean energy is 93 meV, and so the Huang–Rhys factor is 14. That makes the band 0.82 eV wide at half its height in the cold, and 0.84 eV at 300 K. The two states' parabolas cross 1.0 eV up, which is the classical barrier to capture without light. Any error in HSE06's gap passes into these energies. Stiff modes rule the phonons' mean energy, so the Huang–Rhys factor is a lower bound. The electron is taken from its band's edge, though by this method it first traps itself in this crystal, by 0.64 eV, which would lower the zero-phonon line by as much. In our tests in GaN, this method's emission peaks were 0.15 to 0.9 eV too low.", "At a charge of +2 at least one starting structure didn't settle, or rearranged the whole cell, and is left out. At a charge of 0 or above, the vacancy's holes can bond the anions around it in many ways. So further starting structures brought those anions together, or moved one towards the empty site. The most promising new structures, if any, were also relaxed in r²SCAN, and count where it finds them clearly lower. A still lower one isn't ruled out.", "These further numbers aren't settled. States at a charge of +2, +1 and 0 aren't counted, since this method can't put a further, loosely held hole on the same footing as the trapped first one. If they are counted, then by r²SCAN's own states, at +2, +1, 0, −1 and −2, without the trapped one, (+2/+1) lies 0.62 eV above the valence-band top, (+1/0) lies 1.01 eV above the valence-band top and (0/−1) lies 1.41 eV above the valence-band top.", "By this method a hole also traps itself in the perfect crystal, by 0.70 eV, so no more than the rest of its depth binds it to the defect.", "These numbers aren't settled, and are only for information. With the Fermi level at the valence-band top, the formation energy came out at 6.31 eV or less at a charge of 0. A bound isn't a run's energy, but that of the next charge with a weakly bound carrier added.", "O₂ is taken as no richer than at 1000 K and 1 bar, and all else is at 0 K. With the Fermi level less than 1.44 eV below the conduction-band bottom its energy is below zero, so it would form until it had pushed the Fermi level back.", "HSE06 often makes so wide a gap too narrow, by a few tenths of an eV or, in the widest, by over 2 eV, so levels may lie further from one edge or both than is given, and one just inside the true gap may be missed. The edges' error also passes into the formation energies of charged states, and of those with a shallow or localised carrier."]}, "run_times": {"this_property": ["Our DFT code, r²SCAN single point (10 atoms, 100 k-points): 6 s on 4 vCPUs (AMD EPYC).", "Our DFT code, HSE06 single point with band energies (10 atoms, 4×4×4 k-mesh, bands at 1 k-point): 15 s on 16 vCPUs (AMD EPYC).", "Our DFT code, r²SCAN single point with band energies (10 atoms, 200 k-points, bands at 4 k-points): 8 s on 4 vCPUs (AMD EPYC).", "Our DFT code, r²SCAN DFPT Γ-point phonons, permittivity and Born charges with their ground state (10 atoms, 100 k-points, further k-points of its own for the field's response): 16 s on 16 vCPUs (AMD EPYC).", "pydefect, finite-size charge corrections, 35 runs: 2 to 15 s each on 4 vCPUs, summing to 2.2 min.", "Its runs, timed or not, include those on the perfect crystal, and any on an element, but not those behind its hull of competing phases."]}}